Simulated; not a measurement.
{"property": "XPS core-level shifts at a defect", "host": "monoclinic ZrO₂", "formula": "ZrO2", "space_group": "P2_1/c", "defect": "Au on a site of Zr", "symbol": "Au_Zr(+1)", "charge": 1, "series": ["Core-level shifts of Au in monoclinic ZrO₂", "Core-level shifts of the host's atoms around a guest on a site of Zr in monoclinic ZrO₂"], "method": "Every value is calculated by DFT, and not measured, in the plane-wave PAW program VASP 6.6.1. The cell has 144 sites, on a lattice from r²SCAN in our DFT code, with one mean-value k-point, a cutoff of 410 eV and the PAW files Au, O and Zr_sv. The start is the lowest state of this charge in an earlier search of many sites, shapes and spins, in r²SCAN and HSE06. Its relaxation is in the meta-GGA r²SCAN, as a closed shell. That state's bonds, charges and core levels are used to choose at most three atoms, within 5.5 Å of the defect. On that structure, r²SCAN, the screened hybrid HSE06 and the GGA PBEsol give each one's binding energy as the difference of two total energies (ΔSCF), without and with a whole core hole. Its electron leaves the cell, the valence electrons relax, and the atoms and the other core electrons are held. The hole has no spin, and there is no spin–orbit coupling. Such an energy holds a constant of the PAW file, so only its shift is given, from a reference in the same supercell. Our own code aligns each cell with the perfect one by its far atoms' core levels, and takes out the potential of a charged defect's images, as Kumagai and Oba's point charges (Phys. Rev. B 89, 195205) in the crystal's calculated static permittivity. Bader charges are from critic2, with the smooth valence density summed in the whole density's basins, so they can differ from all-electron ones. The warm-ups start from neutral atoms' density, which in a charged cell draws a harmless warning from VASP's mixer (BRMIX).", "definitions": "A positive shift is to a higher binding energy. It's that between two peaks of one sample, with one Fermi level, in the limit of few defects. A defect that moves the Fermi level also moves all the peaks together, which isn't counted. A charged defect's own potential is counted, with no screening by free carriers or by a nearby defect of the other sign. The initial-state part is from the Kohn–Sham core level in the ground state, and the screening part is the rest, which is negative where the electrons screen the hole better than at the reference. The final state is the one that an SCF with a closed shell reached, and there are no satellites, widths or intensities. Few atoms lie beside a dilute defect, so a shift doesn't show that its peak could be seen. A small v is a vacancy.", "lab_check": "This method missed its lab check, whose mark was a mean miss of 25%. On 36 shifts of a host's atom with one or two known bonds changed, r²SCAN's mean miss was 0.63 eV, or 56% of the measured shifts' mean size (59% in HSE06 and 52% in PBEsol). Of the 34 that were measured at 0.3 eV or more, it gave 33 the right sign and 1 almost no shift, but it gave the smaller shift of Si–H in silicon the wrong sign. All are lines of O, C, Si, Ge or As, so no metal's line was checked, and none was measured at a lone defect in a bulk crystal. They are of the same bond at a surface, at an interface or in a film, where its strain, screening and charge differ. Our shift was too large in 13 of the 14 where our defect was charged (mostly O–H), and too small in 15 of the 22 where it was neutral. On 6 shifts between two forms of a guest, mostly in heavily doped or implanted samples, r²SCAN's mean miss was 2.55 eV (89%), with every sign right. Most of that miss is from two shifts in SiO₂ between forms of opposite charge, which it made about 2.5 times too large.", "known_error": "In our tests in r²SCAN, a cell about twice as large moved 35 shifts at 16 charged defects by a mean 0.02 eV (1.5% of their mean size) and at most 0.08, and 12 shifts at 6 neutral ones by a mean 0.04 eV (6%) and at most 0.15, at a deep defect in silicon. A cutoff of 600 eV with harder PAW files for the light elements moved 20 shifts by a mean 0.01 eV (0.7%). Like atoms' core levels in the perfect cells differ by up to 0.04 eV, and mostly by under 0.01, so a shift of under 0.1 eV means little. Searching 47 defects again, with three times the random moves, found a state that was over 0.1 eV lower at 5 of their 154 stable charges (3%), all in oxides.", "notes": ["Au's PAW file holds its 5s and 5p shells frozen. It wasn't tested, but in our tests on gas molecules such files made W's and Pt's 4f shifts 31 and 4% larger than all-electron ΔSCF's in PySCF."], "lines": [{"line": "Au 4f", "atom": "Au1", "which": "the defect's own Au", "neighbours_in_r²SCAN": "6 O at 1.97 to 2.10 Å", "Bader_charge_in_r²SCAN_e": 1.63, "against": "the line of Au_Zr(-3) in the same crystal", "note": "With the hole the lowest empty level lies only 0.10 eV in r²SCAN and 0.06 eV in PBEsol above the highest filled one, at this k-point, and the far atoms feel only part of the charge that they do of a hole in the perfect crystal (69% in PBEsol). So some charge may have fallen towards that hole, or another final state may lie close by, and this shift is less sure.", "shift_eV": {"r²SCAN": 4.72, "HSE06": 5.41, "PBEsol": 4.4}, "agreement_between_methods": "The three methods agree on the sign. They span 1.01 eV, or 21% of their mean size.", "parts_in_r²SCAN_eV": {"initial_state": 5.88, "screening": -1.16}, "alignment_and_images_included_in_r²SCAN_eV": 0.62, "reference_sites_in_r²SCAN": [{"neighbours": "2 O at 1.99 to 2.01 Å and 1 Zr at 2.84 Å", "Bader_charge_e": 0.4}]}, {"line": "O 1s", "atom": "O3", "which": "the O whose bonds the defect changes most, or one of several such, which is on or near a site of its own, 2.0 Å from the nearest part of the defect", "neighbours_in_r²SCAN": "1 Au at 1.98 Å and 2 Zr at 2.12 to 2.15 Å", "Bader_charge_in_r²SCAN_e": -1.03, "against": "the line of O on the same kind of site in the perfect crystal", "note": "With the hole the lowest empty level lies only 0.17 eV in PBEsol above the highest filled one, at this k-point. So some charge may have fallen towards that hole, or another final state may lie close by, and this shift is less sure.", "shift_eV": {"r²SCAN": 0.97, "HSE06": 1.09, "PBEsol": 0.93}, "shift_from_the_mean_line_of_all_its_sites_eV": {"r²SCAN": 0.74, "HSE06": 0.84, "PBEsol": 0.71}, "agreement_between_methods": "The three methods agree on the sign. They span 0.16 eV, or 16% of their mean size.", "parts_in_r²SCAN_eV": {"initial_state": 1.54, "screening": -0.57}, "alignment_and_images_included_in_r²SCAN_eV": 0.12, "reference_sites_in_r²SCAN": [{"share": 0.5, "neighbours": "4 Zr at 2.15 to 2.27 Å", "Bader_charge_e": -1.36, "shift_from_the_mean_eV": 0.22}, {"is_this_atom's": true, "share": 0.5, "neighbours": "3 Zr at 2.05 to 2.16 Å", "Bader_charge_e": -1.3, "shift_from_the_mean_eV": -0.22}]}, {"line": "O 1s", "atom": "O8", "which": "of the O at and around the defect, the one with the largest negative initial-state shift, which is on or near a site of its own, 2.9 Å from the nearest part of the defect", "neighbours_in_r²SCAN": "3 Zr at 2.07 to 2.14 Å", "Bader_charge_in_r²SCAN_e": -1.29, "against": "the line of O on the same kind of site in the perfect crystal", "shift_eV": {"r²SCAN": -0.48, "HSE06": -0.51, "PBEsol": -0.46}, "shift_from_the_mean_line_of_all_its_sites_eV": {"r²SCAN": -0.25, "HSE06": -0.26, "PBEsol": -0.23}, "agreement_between_methods": "The three methods agree on the sign. They span 0.05 eV, or 10% of their mean size.", "parts_in_r²SCAN_eV": {"initial_state": -0.46, "screening": -0.02}, "alignment_and_images_included_in_r²SCAN_eV": 0.12, "reference_sites_in_r²SCAN": [{"is_this_atom's": true, "share": 0.5, "neighbours": "4 Zr at 2.15 to 2.27 Å", "Bader_charge_e": -1.36, "shift_from_the_mean_eV": 0.22}, {"share": 0.5, "neighbours": "3 Zr at 2.05 to 2.16 Å", "Bader_charge_e": -1.3, "shift_from_the_mean_eV": -0.22}]}], "structure_in_r²SCAN": {"shape": "One Au lies on a 7-fold site of Zr, with 6 O at 1.97 to 2.10 Å.", "largest_force_eV_per_Å": 0.03, "triplet_above_the_closed_shell_at_this_structure_and_k_point_eV": 1.81, "nearest_and_most_shifted_atoms": {"columns": "atom, x, y and z (Å from the defect's middle), Bader charge (e), and initial-state shift (eV; Au 4f, O 1s and Zr 3d) from its own site in the perfect crystal, or for one of the defect's own atoms from its reference", "rows": ["Au1 0.000 0.000 0.000 +1.63 +5.88", "O2 -1.714 0.978 -0.052 -1.05 +1.30", "O3 -0.725 -0.821 -1.654 -1.03 +1.54", "O4 -0.998 -1.497 0.941 -1.06 +1.03", "O5 1.086 1.421 -0.976 -1.14 +1.19", "O6 1.594 -1.162 -0.644 -1.15 +0.98", "O7 0.751 1.169 1.575 -1.14 +0.83", "O8 1.393 -1.363 2.097 -1.29 -0.46", "Zr9 -2.496 0.346 -2.002 +2.66 +0.22", "Zr10 0.536 -2.354 -2.385 +2.67 +0.31", "Zr11 2.785 0.318 -1.977 +2.66 +0.21", "O12 -1.210 1.785 -2.693 -1.30 +0.20", "Zr13 2.324 2.466 0.684 +2.67 +0.18", "Zr14 2.314 -2.723 0.730 +2.68 +0.07", "O15 3.515 1.011 -0.095 -1.30 +0.23", "Zr16 -0.290 -2.251 2.900 +2.66 -0.04", "O17 -3.958 1.466 -0.957 -1.34 +0.33"]}, "references": {"Au_Zr(-3)": "One Au lies between the sites, with 2 O at 1.99 to 2.01 Å and 1 Zr at 2.84 Å. A 7-fold site of Zr is empty, 1.21 Å from the Au."}, "primitive_cell_Å": ["5.1534 0.0000 -0.0098", "0.0000 5.2249 0.0000", "-0.8617 0.0000 5.2606"], "supercell_matrix": [[-1, -2, -1], [1, -2, 1], [-2, 1, 1]], "nearest_image_Å": 12.5}, "run_times": ["r²SCAN relaxation in VASP, with core levels and a triplet's single point, 2 runs (144 atoms): 726 to 1,581 s each on 16 vCPUs (AMD EPYC).", "r²SCAN relaxation of the perfect cell in VASP, with core levels and Bader charges (144 atoms): 405 s on 16 vCPUs (AMD EPYC).", "r²SCAN single point in VASP, and its Bader charges in critic2, 3 runs (144 atoms): 199 to 337 s each on 16 vCPUs (AMD EPYC, Intel Xeon).", "r²SCAN single points without a core hole and with each, in VASP, from a semilocal warm-up, 3 runs (144 atoms): 441 to 2,547 s each on 16 vCPUs (AMD EPYC).", "HSE06 single point without a core hole, in VASP, from a semilocal warm-up, 3 runs (144 atoms): 1,198 to 1,365 s each on 16 vCPUs (AMD EPYC, Intel Xeon).", "HSE06 single point with a core hole, in VASP, from a semilocal warm-up, 6 runs (144 atoms): 1,121 to 1,373 s each on 16 vCPUs (AMD EPYC).", "PBEsol single points without a core hole and with each, in VASP, from a semilocal warm-up, 3 runs (144 atoms): 234 to 1,103 s each on 16 vCPUs (AMD EPYC, Intel Xeon).", "PBEsol single point without a core hole, in VASP, from a semilocal warm-up (144 atoms): 140 s on 16 vCPUs (AMD EPYC)."]}